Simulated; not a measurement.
{"formula": "Sr2CuZn2P3", "space_group": "P6_3/mmc", "property": "effective masses", "method": {"name": "r²SCAN without spin–orbit coupling or phonons, as the bare bands' conductivity masses, averaged over each edge's carriers at 300 K", "program": "The DFT code and BoltzTraP2 26.3.1"}, "notes": ["A carrier's mass is the harmonic mean over directions.", "The distance to the next band is the least at one k-point, among the states within 0.1 eV of the edge.", "Spin–orbit coupling splits a degenerate valence top, and can make the holes' density-of-states mass lighter."], "caution": "Some of these results are doubtful; see the notes after them.", "structure": {"cell": {"a": 4.092, "c": 22.682}, "sites": [["Sr", "4e", 0, 0, 0.1564], ["Cu", "2c", "1/3", "2/3", 0.25], ["Zn", "4f", "1/3", "2/3", 0.5405], ["P", "2d", "1/3", "2/3", 0.75], ["P", "4f", "1/3", "2/3", 0.0701]], "relaxed_in": "r²SCAN", "starting_structure": "a calculated one, made by putting other elements into a structure from the Materials Project or the Crystallography Open Database and relaxing it with the learned potential PET-OMat"}, "values": {"electron_mass_mₑ": 0.56, "electron_masses_by_direction_mₑ": {"in the ab plane": 0.7, "along c": 0.4}, "electron_density_of_states_mass_mₑ": 1.2, "effective_density_of_conduction_states_at_300_K_per_cm3": 3.3e+19, "conduction_bottom_at": "M", "distance_to_the_next_conduction_band_eV": 0.07, "hole_mass_mₑ": 0.38, "hole_masses_by_direction_mₑ": {"in the ab plane": 0.26, "along c": 4.0}, "hole_density_of_states_mass_mₑ": 0.86, "effective_density_of_valence_states_at_300_K_per_cm3": 2e+19, "valence_top_at": "Γ", "distance_to_the_next_valence_band_eV": 0.0}, "ground_state": {"method": "r²SCAN", "program": "dft", "energy_above_hull_meV_per_atom": 0, "magnetic_order": "none"}, "notes_on_the_results": {"notes": ["Two bands meet at the valence top.", "The gap of these bands, 0.36 eV, is well under HSE06's with spin–orbit coupling, 0.80, so a light band's mass is probably too light.", "The remaining notes are on the crystal's structure and ground state.", "In r²SCAN, a gap as narrow as this crystal's is often half the real one, or less."], "on_the_method": {"known_error": "These bands' gap is far from HSE06's, which our tests don't cover, and a light band's mass can then be off by a factor of two or more."}}, "run_times": {"this_property": ["r²SCAN single point with band energies (16 atoms, 128 k-points, bands at 28 k-points): 22 s on 4 vCPUs (AMD EPYC).", "r²SCAN single point with band energies, 5 runs (16 atoms, 128 k-points): from 15 s (bands at 99 k-points) to 33 s (bands at 320 k-points) on 16 vCPUs (AMD EPYC), summing to 97 s.", "BoltzTraP2, band interpolation and Boltzmann transport (16 atoms, 8 bands, 399 irreducible k-points): 18 s on 4 vCPUs (AMD EPYC).", "Together these used 29 vCPU-minutes."]}}